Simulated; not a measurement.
{"formula": "Hf3Ti7Ga3Sb3", "space_group": "P-62m", "property": "electric field gradients and quadrupole couplings", "method": {"name": "r²SCAN", "program": "dft", "known_error": "In our tests on 74 crystals, 83 quadrupole couplings of various elements lay typically 10% from the measured ones, and within 25% four times in five, though small ones can be far off."}, "notes": ["The gradients are for atoms at rest. Vzz is the tensor's principal value of largest size. A coupling is the size of eQVzz/h, for the isotope's tabulated quadrupole moment Q (Stone, IAEA, INDC(NDS)-0833, 2021). A site's number counts its element's sites in the structure's order.", "Spin–orbit coupling is left out, which can move the gradients at and beside Hf and Sb. In our tests it moved some heavy elements' by next to nothing, and Bi's in Bi₂Se₃ by over half."], "caution": "Some of these results are doubtful; see the notes after them.", "structure": {"cell": {"a": 7.964, "c": 5.349}, "sites": [["Hf", "3f", 0.2345, 0, 0], ["Ti", "3g", 0.7423, 0, 0.5], ["Ti", "4h", "1/3", "2/3", 0.2604], ["Ga", "3g", 0.3849, 0, 0.5], ["Sb", "3f", 0.5948, 0, 0]], "relaxed_in": "r²SCAN", "starting_structure": "a calculated one, made by putting other elements into a structure from the Materials Project or the Crystallography Open Database and relaxing it with the learned potential PET-OMat"}, "values": {"sites": {"Hf": {"Vzz_1e21_V_per_m2": 2.96, "asymmetry": 0.19, "isotope": "177Hf", "quadrupole_coupling_size_MHz": 242, "highest_NQR_line_MHz": 51.6}, "Ti1": {"Vzz_1e21_V_per_m2": -4.0, "asymmetry": 0.38, "isotope": "49Ti", "quadrupole_coupling_size_MHz": 23.9, "highest_NQR_line_MHz": 5.04}, "Ti2": {"Vzz_1e21_V_per_m2": -1.84, "asymmetry": 0.0, "isotope": "49Ti", "quadrupole_coupling_size_MHz": 11.0, "highest_NQR_line_MHz": 2.36}, "Ga": {"Vzz_1e21_V_per_m2": 5.06, "asymmetry": 0.79, "isotope": "69Ga", "quadrupole_coupling_size_MHz": 20.9, "highest_NQR_line_MHz": 11.5}, "Sb": {"Vzz_1e21_V_per_m2": 13.1, "asymmetry": 0.51, "Vzz_axis": "along c", "isotope": "121Sb", "quadrupole_coupling_size_MHz": 172, "highest_NQR_line_MHz": 49.2}}}, "ground_state": {"method": "r²SCAN", "program": "dft", "energy_above_hull_meV_per_atom": 45, "magnetic_order": "none"}, "notes_on_the_results": {"notes": ["By Löwdin's projections, Sb's p orbital along the axis of Vzz holds 1.16 electrons, and the two across it 1.26 each on average. These counts move charge from anions to cations, so they compare only between sites with like neighbours, and to about 0.03 electron. In our tests an imbalance of under 0.2 electron followed the gradient poorly.", "At Hf, Ti1, Ti2 and Ga, a coarser mesh of k-points may change the gradient by up to a quarter, or by 0.04 × 10²¹ V/m² where it is small."]}, "run_times": {"this_property": ["r²SCAN single point with electric field gradients (16 atoms, 768 k-points): 32 s on 16 vCPUs (AMD EPYC).", "r²SCAN single point with electric field gradients (16 atoms, 441 k-points): 52 s on 4 vCPUs (AMD EPYC).", "r²SCAN single point (16 atoms, 490 k-points): 33 s on 16 vCPUs (AMD EPYC).", "Together these used 21 vCPU-minutes."]}}